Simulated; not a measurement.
{"series": "Capture at the (0/-1) level of N_C in diamond, alone and with a neighbouring defect", "what_changes": "the neighbour", "about": "These values are gathered from the members' own records, and the series may have further members that aren't given here. A pair of members is compared in the methods that have both. The methods disagree on it if two put it in opposite orders, each by more than any stated margin, and it's otherwise too close to tell if one is within that margin. Signs are counted likewise. A percentage is null where the mean size is within the margin. Agreement between methods doesn't show that they're right.", "quantities": [{"quantity": "the level above the valence band, in eV", "methods_and_checks": ["DFT, in supercells of 120 to 224 sites, with the screened hybrid HSE06, r²SCAN with 1/ε∞ of exact exchange (DD-r²SCAN), the middle-range hybrid HISS and plain r²SCAN. Each has its own band edges and its own curves, along the line between the two charges' minima. A small v is a vacancy. HSE06's levels passed their lab check, missing 55 measured ones, mostly in Si, Ge and GaN, by 0.13 eV on average (10% of the gap), while HISS's and r²SCAN's failed it. HSE06's differences within a host missed by 0.14 eV, nearly their own mean size, its only three in oxides were about 0.4 eV too shallow, and no gate oxide or silicon nitride was checked."], "members": [{"member": "N_C", "HSE06": 4.59, "DD-r²SCAN": 4.81, "HISS": 5.1, "r²SCAN": 4.04}, {"member": "N_C–v_C", "note": "Its own record has further notes.", "HSE06": 2.61, "DD-r²SCAN": 2.81, "HISS": 3.1, "r²SCAN": 2.13}, {"member": "Be_C–N_C", "HSE06": 1.25, "DD-r²SCAN": 1.38, "HISS": 1.54, "r²SCAN": 0.88}, {"member": "B_C–N_C", "note": "Its own record has further notes.", "HSE06": 4.79, "DD-r²SCAN": 4.77, "HISS": 5.18, "r²SCAN": 4.09}, {"member": "N_C–C_i", "HSE06": 4.02, "DD-r²SCAN": 4.27, "HISS": 4.59, "r²SCAN": 3.5}, {"member": "N_C–O_C", "note": "Its own record has further notes.", "HSE06": 4.33, "DD-r²SCAN": 4.55, "HISS": 4.87, "r²SCAN": 3.78}, {"member": "Mg_C–N_C", "HSE06": 2.12, "DD-r²SCAN": 2.26, "HISS": 2.42, "r²SCAN": 1.74}, {"member": "Al_C–N_C", "note": "Its own record has further notes.", "HSE06": 4.71, "DD-r²SCAN": 4.68, "HISS": 5.1, "r²SCAN": 4.0}, {"member": "N_C–Si_C", "HSE06": 4.19, "DD-r²SCAN": 4.42, "HISS": 4.7, "r²SCAN": 3.71}, {"member": "Ge_C–N_C", "HSE06": 4.34, "DD-r²SCAN": 4.56, "HISS": 4.84, "r²SCAN": 3.83}, {"member": "N_C–Sn_C", "HSE06": 3.83, "DD-r²SCAN": 4.01, "HISS": 4.29, "r²SCAN": 3.3}], "agreement": {"margin": 0.03, "all methods": {"on_each_member's_sign": {"agree": 11, "disagree": 0}, "on_each_pair's_order": {"agree": 52, "disagree": 2, "too_close_to_tell": 1}}, "DD-r²SCAN against HSE06": {"on_each_member's_sign": {"agree": 11, "disagree": 0}, "on_each_pair's_order": {"agree": 52, "disagree": 2, "too_close_to_tell": 1}, "mean_difference": 0.158, "mean_absolute_difference_as_percent_of_the_mean_size": 4.5, "mean_absolute_difference_in_changes_between_members_as_percent_of_their_mean_size": 8.1}, "HISS against HSE06": {"on_each_member's_sign": {"agree": 11, "disagree": 0}, "on_each_pair's_order": {"agree": 53, "disagree": 0, "too_close_to_tell": 2}, "mean_difference": 0.45, "mean_absolute_difference_as_percent_of_the_mean_size": 12.1, "mean_absolute_difference_in_changes_between_members_as_percent_of_their_mean_size": 8.5}, "r²SCAN against HSE06": {"on_each_member's_sign": {"agree": 11, "disagree": 0}, "on_each_pair's_order": {"agree": 53, "disagree": 1, "too_close_to_tell": 1}, "mean_difference": -0.525, "mean_absolute_difference_as_percent_of_the_mean_size": 14.2, "mean_absolute_difference_in_changes_between_members_as_percent_of_their_mean_size": 9.5}}}, {"quantity": "the mean of the two charges' relaxation energies, in eV", "methods_and_checks": ["DFT, in supercells of 120 to 224 sites, with the screened hybrid HSE06, r²SCAN with 1/ε∞ of exact exchange (DD-r²SCAN), the middle-range hybrid HISS and plain r²SCAN. Each has its own band edges and its own curves, along the line between the two charges' minima. A small v is a vacancy. These missed their lab check: 20 in HSE06, mostly in GaN, were too large by 0.17 eV on average (53% of their mean), as an offset and not a factor, though changes within a host were good to 28%."], "members": [{"member": "N_C", "HSE06": 0.32, "DD-r²SCAN": 0.32, "HISS": 0.36}, {"member": "N_C–v_C", "note": "Its own record has further notes."}, {"member": "Be_C–N_C", "HSE06": 0.31, "DD-r²SCAN": 0.33, "HISS": 0.41}, {"member": "B_C–N_C", "note": "Its own record has further notes. HSE06's, DD-r²SCAN's, HISS's and r²SCAN's rest on an extended curve.", "HSE06": 1.57, "DD-r²SCAN": 1.63, "HISS": 1.75, "r²SCAN": 1.37}, {"member": "N_C–C_i", "HSE06": 0.06, "DD-r²SCAN": 0.06, "HISS": 0.06, "r²SCAN": 0.06}, {"member": "N_C–O_C", "note": "Its own record has further notes.", "HISS": 0.3}, {"member": "Mg_C–N_C", "HSE06": 0.14, "DD-r²SCAN": 0.17, "r²SCAN": 0.06}, {"member": "Al_C–N_C", "note": "Its own record has further notes. HSE06's, DD-r²SCAN's, HISS's and r²SCAN's rest on an extended curve.", "HSE06": 1.69, "DD-r²SCAN": 1.75, "HISS": 1.98, "r²SCAN": 1.51}, {"member": "N_C–Si_C", "HSE06": 0.79, "DD-r²SCAN": 0.79, "HISS": 0.86, "r²SCAN": 0.66}, {"member": "Ge_C–N_C", "HSE06": 0.6, "DD-r²SCAN": 0.6, "HISS": 0.64, "r²SCAN": 0.51}, {"member": "N_C–Sn_C", "HSE06": 0.79, "DD-r²SCAN": 0.83, "HISS": 0.88, "r²SCAN": 0.74}]}, {"quantity": "the classical barrier to capturing an electron, in eV, where the level is in the gap and the curves give one under 2.5", "methods_and_checks": ["DFT, in supercells of 120 to 224 sites, with the screened hybrid HSE06, r²SCAN with 1/ε∞ of exact exchange (DD-r²SCAN), the middle-range hybrid HISS and plain r²SCAN. Each has its own band edges and its own curves, along the line between the two charges' minima. A small v is a vacancy. These missed their lab check: half of 16 in HSE06 were 0.12 to 2.3 eV where the measured activation energy is under 0.09, so a high one doesn't show that the real capture is slow."], "members": [{"member": "N_C", "note": "DD-r²SCAN's and HISS's rest on an extended curve.", "r²SCAN": 0.0}, {"member": "N_C–v_C", "note": "Its own record has further notes. HSE06's is over 2.5."}, {"member": "Be_C–N_C", "note": "HSE06's is over 2.5."}, {"member": "B_C–N_C", "note": "Its own record has further notes. HSE06's, DD-r²SCAN's and r²SCAN's rest on an extended curve."}, {"member": "N_C–C_i", "note": "HSE06's is over 2.5."}, {"member": "N_C–O_C", "note": "Its own record has further notes. HSE06's is not found, as the level stops moving."}, {"member": "Mg_C–N_C", "note": "HSE06's is over 2.5."}, {"member": "Al_C–N_C", "note": "Its own record has further notes. HSE06's, DD-r²SCAN's, HISS's and r²SCAN's rest on an extended curve."}, {"member": "N_C–Si_C", "r²SCAN": 0.08}, {"member": "Ge_C–N_C", "r²SCAN": 0.02}, {"member": "N_C–Sn_C"}]}]}